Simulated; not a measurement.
{"series": "A free film of rutile (P4₂/mnm) TiO2 with (110) faces, 4 layers of cations thick, in a 2×1 cell, at its crystal's own lattice, with n × (O replaced by 2 F) on each face of the cell", "what_changes": "the number n", "about": "These values are gathered from the members' own records, and the series may have further members that aren't given here. A pair of members is compared in the methods that have both. The methods disagree on it if two put it in opposite orders, each by more than any stated margin, and it's otherwise too close to tell if one is within that margin. Signs are counted likewise. A percentage is null where the mean size is within the margin. Agreement between methods doesn't show that they're right.", "quantities": [{"quantity": "the mean surface energy of its two faces, against free HF and H2O at 0 K, in J/m²", "methods_and_checks": ["Single points, in VASP unless another code is named, on r²SCAN+rVV10 structures that the learned potential PET-MAD searched, at 0 K with static nuclei. One-shot HSE06 is HSE06's energy and levels on r²SCAN+rVV10's orbitals, without self-consistency. It hasn't been checked against measurements. A search with twice the effort, from another seed, found a lower form, by over 0.02 J/m², in 3 of 34 films with an ending or moved ions that keep their phase. The largest gain was 0.09 J/m², or 8% of their mean surface energy. The records give the forms so found, but a film with no such start may have missed as much."], "members": [{"member": "n = 1", "r²SCAN+rVV10": 0.168, "r²SCAN": -0.033, "PBEsol": -0.035, "LDA": 0.103, "one-shot HSE06": -0.091, "HSE06": -0.084}, {"member": "n = 2", "r²SCAN+rVV10": -0.375, "r²SCAN": -0.534, "PBEsol": -0.461, "LDA": -0.433, "one-shot HSE06": -0.475}], "agreement": {"margin": 0.02, "all methods": {"on_each_member's_sign": {"agree": 1, "disagree": 1}, "on_each_pair's_order": {"agree": 1, "disagree": 0}}, "r²SCAN against r²SCAN+rVV10": {"on_each_member's_sign": {"agree": 1, "disagree": 1}, "on_each_pair's_order": {"agree": 1, "disagree": 0}, "mean_difference": -0.18, "mean_absolute_difference_as_percent_of_the_mean_size": 66.3, "mean_absolute_difference_in_changes_between_members_as_percent_of_their_mean_size": 7.7}, "PBEsol against r²SCAN+rVV10": {"on_each_member's_sign": {"agree": 1, "disagree": 1}, "on_each_pair's_order": {"agree": 1, "disagree": 0}, "mean_difference": -0.145, "mean_absolute_difference_as_percent_of_the_mean_size": 53.2, "mean_absolute_difference_in_changes_between_members_as_percent_of_their_mean_size": 21.5}, "LDA against r²SCAN+rVV10": {"on_each_member's_sign": {"agree": 2, "disagree": 0}, "on_each_pair's_order": {"agree": 1, "disagree": 0}, "mean_difference": -0.0615, "mean_absolute_difference_as_percent_of_the_mean_size": 22.7, "mean_absolute_difference_in_changes_between_members_as_percent_of_their_mean_size": 1.3}, "one-shot HSE06 against r²SCAN+rVV10": {"on_each_member's_sign": {"agree": 1, "disagree": 1}, "on_each_pair's_order": {"agree": 1, "disagree": 0}, "mean_difference": -0.179, "mean_absolute_difference_as_percent_of_the_mean_size": 66.1, "mean_absolute_difference_in_changes_between_members_as_percent_of_their_mean_size": 29.3}}}, {"quantity": "the film's energy over the compound's usual crystal, against free HF and H2O at 0 K, in meV per cation", "methods_and_checks": ["Single points, in VASP unless another code is named, on r²SCAN+rVV10 structures that the learned potential PET-MAD searched, at 0 K with static nuclei. One-shot HSE06 is HSE06's energy and levels on r²SCAN+rVV10's orbitals, without self-consistency. It hasn't been checked against measurements. A search with twice the effort, from another seed, found a lower form, by over 0.02 J/m², in 3 of 34 films with an ending or moved ions that keep their phase. The largest gain was 0.09 J/m², or 8% of their mean surface energy. The records give the forms so found, but a film with no such start may have missed as much."], "members": [{"member": "n = 1", "r²SCAN+rVV10": 50.1, "r²SCAN": -9.8, "PBEsol": -10.5, "LDA": 30.8, "one-shot HSE06": -27.1, "HSE06": -25.1}, {"member": "n = 2", "r²SCAN+rVV10": -112.0, "r²SCAN": -159.4, "PBEsol": -137.5, "LDA": -129.3, "one-shot HSE06": -141.7}], "agreement": {"margin": 3.0, "all methods": {"on_each_member's_sign": {"agree": 1, "disagree": 1}, "on_each_pair's_order": {"agree": 1, "disagree": 0}}, "r²SCAN against r²SCAN+rVV10": {"on_each_member's_sign": {"agree": 1, "disagree": 1}, "on_each_pair's_order": {"agree": 1, "disagree": 0}, "mean_difference": -53.7, "mean_absolute_difference_as_percent_of_the_mean_size": 66.2, "mean_absolute_difference_in_changes_between_members_as_percent_of_their_mean_size": 7.7}, "PBEsol against r²SCAN+rVV10": {"on_each_member's_sign": {"agree": 1, "disagree": 1}, "on_each_pair's_order": {"agree": 1, "disagree": 0}, "mean_difference": -43.0, "mean_absolute_difference_as_percent_of_the_mean_size": 53.1, "mean_absolute_difference_in_changes_between_members_as_percent_of_their_mean_size": 21.7}, "LDA against r²SCAN+rVV10": {"on_each_member's_sign": {"agree": 2, "disagree": 0}, "on_each_pair's_order": {"agree": 1, "disagree": 0}, "mean_difference": -18.3, "mean_absolute_difference_as_percent_of_the_mean_size": 22.6, "mean_absolute_difference_in_changes_between_members_as_percent_of_their_mean_size": 1.2}, "one-shot HSE06 against r²SCAN+rVV10": {"on_each_member's_sign": {"agree": 1, "disagree": 1}, "on_each_pair's_order": {"agree": 1, "disagree": 0}, "mean_difference": -53.4, "mean_absolute_difference_as_percent_of_the_mean_size": 65.9, "mean_absolute_difference_in_changes_between_members_as_percent_of_their_mean_size": 29.3}}}, {"quantity": "the film's gap, in eV", "methods_and_checks": ["Single points, in VASP unless another code is named, on r²SCAN+rVV10 structures that the learned potential PET-MAD searched, at 0 K with static nuclei. One-shot HSE06 is HSE06's energy and levels on r²SCAN+rVV10's orbitals, without self-consistency. The crystals' ionisation energies in HSE06, one-shot or self-consistent, against 9 from photoemission on oxides and GaN: 7% off on average (our mark is 10%), and 3 are too large in size; the changes between them are 71% off (mark 50%), and 24 of 27 go the right way. This missed our marks. A search with twice the effort, from another seed, found a lower form, by over 0.02 J/m², in 3 of 34 films with an ending or moved ions that keep their phase. The largest gain was 0.09 J/m², or 8% of their mean surface energy. The records give the forms so found, but a film with no such start may have missed as much. One-shot gaps are wider than self-consistent ones by 10% in TiO2, 32% in CeO2, and within 5% of them in our other compounds that had both."], "members": [{"member": "n = 1", "r²SCAN+rVV10": 2.47, "one-shot HSE06": 4.09, "HSE06": 3.66}, {"member": "n = 2", "r²SCAN+rVV10": 2.31, "one-shot HSE06": 3.92}], "agreement": {"margin": 0.05, "all methods": {"on_each_member's_sign": {"agree": 2, "disagree": 0}, "on_each_pair's_order": {"agree": 1, "disagree": 0}}, "one-shot HSE06 against r²SCAN+rVV10": {"on_each_member's_sign": {"agree": 2, "disagree": 0}, "on_each_pair's_order": {"agree": 1, "disagree": 0}, "mean_difference": 1.61, "mean_absolute_difference_as_percent_of_the_mean_size": 67.6, "mean_absolute_difference_in_changes_between_members_as_percent_of_their_mean_size": 6.2}}}, {"quantity": "the crystal's ionisation energy through the film's faces, as their mean, in eV", "methods_and_checks": ["Single points, in VASP unless another code is named, on r²SCAN+rVV10 structures that the learned potential PET-MAD searched, at 0 K with static nuclei. One-shot HSE06 is HSE06's energy and levels on r²SCAN+rVV10's orbitals, without self-consistency. The crystals' ionisation energies in HSE06, one-shot or self-consistent, against 9 from photoemission on oxides and GaN: 7% off on average (our mark is 10%), and 3 are too large in size; the changes between them are 71% off (mark 50%), and 24 of 27 go the right way. This missed our marks. A search with twice the effort, from another seed, found a lower form, by over 0.02 J/m², in 3 of 34 films with an ending or moved ions that keep their phase. The largest gain was 0.09 J/m², or 8% of their mean surface energy. The records give the forms so found, but a film with no such start may have missed as much. One-shot gaps are wider than self-consistent ones by 10% in TiO2, 32% in CeO2, and within 5% of them in our other compounds that had both."], "members": [{"member": "n = 1", "r²SCAN+rVV10": 8.08, "one-shot HSE06": 8.75, "HSE06": 8.85}, {"member": "n = 2", "r²SCAN+rVV10": 8.84, "one-shot HSE06": 9.51}], "agreement": {"margin": 0.05, "all methods": {"on_each_member's_sign": {"agree": 2, "disagree": 0}, "on_each_pair's_order": {"agree": 1, "disagree": 0}}, "one-shot HSE06 against r²SCAN+rVV10": {"on_each_member's_sign": {"agree": 2, "disagree": 0}, "on_each_pair's_order": {"agree": 1, "disagree": 0}, "mean_difference": 0.67, "mean_absolute_difference_as_percent_of_the_mean_size": 7.9, "mean_absolute_difference_in_changes_between_members_as_percent_of_their_mean_size": 0.0}}}, {"quantity": "the energy of the change from the bare film, against free HF and H2O at 0 K, in eV for each (O replaced by 2 F)", "methods_and_checks": ["Single points, in VASP unless another code is named, on r²SCAN+rVV10 structures that the learned potential PET-MAD searched, at 0 K with static nuclei. One-shot HSE06 is HSE06's energy and levels on r²SCAN+rVV10's orbitals, without self-consistency. It hasn't been checked against measurements. A search with twice the effort, from another seed, found a lower form, by over 0.02 J/m², in 3 of 34 films with an ending or moved ions that keep their phase. The largest gain was 0.09 J/m², or 8% of their mean surface energy. The records give the forms so found, but a film with no such start may have missed as much."], "members": [{"member": "n = 1", "r²SCAN+rVV10": -1.59, "r²SCAN": -1.505, "PBEsol": -1.334, "LDA": -1.593, "one-shot HSE06": -1.322, "HSE06": -1.341}, {"member": "n = 2", "r²SCAN+rVV10": -1.444, "r²SCAN": -1.35, "PBEsol": -1.175, "LDA": -1.437, "one-shot HSE06": -1.119}], "agreement": {"margin": 0.03, "all methods": {"on_each_member's_sign": {"agree": 2, "disagree": 0}, "on_each_pair's_order": {"agree": 1, "disagree": 0}}, "r²SCAN against r²SCAN+rVV10": {"on_each_member's_sign": {"agree": 2, "disagree": 0}, "on_each_pair's_order": {"agree": 1, "disagree": 0}, "mean_difference": 0.0895, "mean_absolute_difference_as_percent_of_the_mean_size": 5.9, "mean_absolute_difference_in_changes_between_members_as_percent_of_their_mean_size": 6.2}, "PBEsol against r²SCAN+rVV10": {"on_each_member's_sign": {"agree": 2, "disagree": 0}, "on_each_pair's_order": {"agree": 1, "disagree": 0}, "mean_difference": 0.262, "mean_absolute_difference_as_percent_of_the_mean_size": 17.3, "mean_absolute_difference_in_changes_between_members_as_percent_of_their_mean_size": 8.9}, "LDA against r²SCAN+rVV10": {"on_each_member's_sign": {"agree": 2, "disagree": 0}, "on_each_pair's_order": {"agree": 1, "disagree": 0}, "mean_difference": 0.002, "mean_absolute_difference_as_percent_of_the_mean_size": 0.3, "mean_absolute_difference_in_changes_between_members_as_percent_of_their_mean_size": 6.8}, "one-shot HSE06 against r²SCAN+rVV10": {"on_each_member's_sign": {"agree": 2, "disagree": 0}, "on_each_pair's_order": {"agree": 1, "disagree": 0}, "mean_difference": 0.296, "mean_absolute_difference_as_percent_of_the_mean_size": 19.5, "mean_absolute_difference_in_changes_between_members_as_percent_of_their_mean_size": 39.0}}}, {"quantity": "the mean surface stress, in N/m", "methods_and_checks": ["Single points, in VASP unless another code is named, on r²SCAN+rVV10 structures that the learned potential PET-MAD searched, at 0 K with static nuclei. One-shot HSE06 is HSE06's energy and levels on r²SCAN+rVV10's orbitals, without self-consistency. It hasn't been checked against measurements. A search with twice the effort, from another seed, found a lower form, by over 0.02 J/m², in 3 of 34 films with an ending or moved ions that keep their phase. The largest gain was 0.09 J/m², or 8% of their mean surface energy. The records give the forms so found, but a film with no such start may have missed as much."], "members": [{"member": "n = 1", "r²SCAN+rVV10": 1.28}, {"member": "n = 2", "r²SCAN+rVV10": 1.12}]}]}